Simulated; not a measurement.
{"formula": "BiScS3", "space_group": "R3c", "property": "barrier to an ion's migration", "of": {"ion": "S", "charge": -2, "mechanism": "vacancy", "path": "the easiest that leads in all three directions"}, "method": {"name": "r²SCAN in a supercell, on paths from nudged elastic bands in the learned potential PET-MAD", "program": "The DFT code, with UPET 0.3.1 and ASE 3.30 for the paths", "known_error": "For doubly charged ions in crystals without moments we have compared only four barriers with measurements, which plain r²SCAN missed by 0.1 to 0.3 eV, three of them too low."}, "notes": ["The barrier is the least energy, above the lowest form of one isolated vacancy, at which the hops that were found join into one network in three directions. The energy to make the vacancy, its binding to other defects, and zero-point motion are left out.", "The supercell has 80 atoms and repeats every 13.7 Å, with the crystal's lattice held. The vacancy is made by removing S²⁻, against a uniform background charge, so no polaron goes with it.", "The potential's own figures and the size corrections come from structures that the learned potential PET-MAD relaxed and DFT didn't. The potential was trained on r²SCAN, and has no notion of charge.", "Each energy has its own size correction, for the strain between the defect and its periodic copies, which the potential finds in a cell of 320 atoms.", "The search follows a limited number of forms and hops, and can miss a lower path.", "Fixed settings of the search for hops, unless a run says otherwise: BFGS relaxes the defect's forms to 0.015 eV/Å or for 150 steps, whichever comes first. Each hop is first relaxed halfway along, in up to 5 of the roomiest ways past the atoms in between. Only hops that may bear on a barrier, and a few more, get a band, by one of those ways. Another way gets one only if its middle lies below that band's top, so a lower way can be missed. A band starts with 5 to 9 images between its ends, and has springs of 1 eV/Å² and the improved tangent. FIRE moves it to 0.3 eV/Å or for 25 steps, and then, with its top image climbing and looser limits for the others, to 0.04 eV/Å or for 80 steps. A band that passes a resting place is split there. A top image that hasn't settled is then moved on its own, by BFGS. A hop is given up if its ends relax to other places, if over 0.12 eV/Å is left on its top image, or if an atom jumps over 2.2 Å between images. In a larger cell BFGS relaxes each form and saddle to 0.01 eV/Å or for 110 steps, with a saddle kept from moving along its unstable mode, or along its band if none is found. It counts as lost there if its fastest atom's distance to one of its 4 nearest neighbours changes by over 0.3 Å. Any band still running 120 minutes into the search is stopped, and so is any relaxation at 180 minutes.", "Fixed settings of the denser bands in PET-MAD: up to 12 hops that still have no saddle, and may decide the easiest path or the barrier that was asked for, get such bands from two starts, and keep the lower. Those have 7 to 35 images between their ends, whatever number the run has set, and springs of 5 eV/Å². FIRE moves them whole for up to 250 steps, and only then do their top images climb, by BFGS. They are given up 220 minutes into the search, and in this potential the search's other two limits on time are 180 minutes longer than usual.", "Fixed settings of DFT's correction of a hop: it takes up to 10 quasi-Newton steps, which start from the potential's force constants and move no atom over 0.2 Å. They end once the next is predicted to change the energy by under 0.02 eV, or 0.06 after the last that is allowed, and that change is added. A saddle whose first forces reach 0.15 eV/Å (rms) is also tested by a step off it, if any step is left.", "The values leave out spin–orbit coupling.", "The remaining notes are on the crystal's structure and ground state.", "Without spin–orbit coupling, the gap in r²SCAN of a compound of Pb, Bi or Po can be far wider than the real one, as it is in PbTe and Bi₂Te₃.", "With spin–orbit coupling a gap in r²SCAN is usually too narrow, so it needn't be nearer the real one than the gap without."], "structure": {"cell": {"a": 6.83, "c": 17.834}, "sites": [["Bi", "6a", 0, 0, 0], ["Sc", "6a", 0, 0, 0.1996], ["S", "18b", 0.0614, 0.3481, 0.2727]], "relaxed_in": "r²SCAN", "starting_structure": "a calculated one, made by putting other elements into a structure from the Materials Project or the Crystallography Open Database and relaxing it with the learned potential PET-OMat"}, "values": {"barrier_in_all_three_directions_eV": 0.58, "hops_calculated_in_DFT": [{"between": "two S sites", "length_Å": 3.68, "saddle_above_the_lowest_form_eV": 0.48}, {"between": "two S sites", "length_Å": 3.53, "direction": "in the ab plane", "saddle_above_the_lowest_form_eV": 0.58}], "neighbours_of_the_moving_ion": {"at_the_limiting_saddle": "1 Sc at 2.48 Å and 2 Bi at 2.61 to 2.85 Å", "nearest_other_atom_there": "S at 3.29 Å", "nearest_Sc_there_had_they_not_moved": "2.30 Å", "nearest_Sc_when_it_is_on_its_lattice_site": "2 at 2.56 to 2.63 Å"}, "size_correction_in_the_barrier_eV": 0.01, "by_the_learned_potential_alone": {"barrier_in_all_three_directions_eV": 0.65, "energies_along_the_limiting_hop_without_size_correction_eV": [0.0, 0.08, 0.2, 0.34, 0.53, 0.64, 0.53, 0.22, 0.01], "limiting_hop_bows_by_Å": 0.4}}, "ground_state": {"method": "r²SCAN", "program": "dft", "energy_above_hull_meV_per_atom": 38, "magnetic_order": "none"}, "notes_on_the_results": {"notes": ["On the potential's vacancy and saddle, r²SCAN found forces of 0.06 eV/Å (rms). Relaxing them in r²SCAN moved atoms by up to 0.06 Å. That took 1 step for the vacancy and 1 step for the saddle.", "Of 7 candidate hops, the potential has a finished band for 5. With no correction for the cell's size, it has the limiting hop's top at 0.64 eV. The lowest hops that this calculation left to the potential are one of 3.81 Å along ⟨2 −1 0⟩, with its top at 1.01 eV; one of 3.62 Å, at 1.19 eV; one of 4.03 Å, at 1.33 eV. Those with no finished band include one of 4.58 Å along ⟨1 −1 0⟩, whose roughly relaxed middle lies at 2.58 eV.", "The easiest path, which crosses the crystal along ⟨−1 1 1⟩, or along a like direction in a separate row, takes 0.48 eV, by a calculation that rests partly on structures which only the potential relaxed.", "In the supercell the potential has 0.50 eV for the saddle that limits its own easiest path, and on the same structures, with no atom moved, a second potential, PET-OMat, has 0.46 eV."]}, "run_times": {"this_property": ["The learned potential PET-MAD, relaxations and nudged elastic bands for a vacancy's hops, then single points of the smaller cell in PET-OMat (79 atoms, at least 5 paths, minima and saddles relaxed again with 319 atoms): 4.3 min on 16 vCPUs (AMD EPYC).", "The learned potential PET-MAD, finite-difference Hessian to precondition DFT's steps, 3 runs (79 atoms): 48 to 99 s each on 4 vCPUs, summing to 3.3 min.", "r²SCAN single point, 6 runs (79 atoms, 1 k-point, charged cell): 24 to 45 s each on 4 vCPUs (AMD EPYC), summing to 3.3 min.", "Together these used 95 vCPU-minutes."]}}